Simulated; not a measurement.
{"formula": "Fe3Cr2Sb(PO4)6", "space_group": "P1", "property": "refractive index and optical absorption", "method": {"name": "r²SCAN+U by independent particles, moved to HSE06's gap, without excitons, local fields, phonons or spin–orbit coupling", "program": "dft", "known_error": "We have no test on magnets, and in our tests on 54 other crystals with direct gaps over 1.2 eV, it missed the refractive index measured below the gap by 3% on average."}, "notes": ["HSE06 can hold up moments and open a false gap in a compound that is really a metal, as many with one d electron or a mixed valence are.", "The onsets share the error of HSE06's gap. In our tests on 44 magnetic insulators of 3d metals, HSE06 missed the measured gap, mostly an edge of absorption, by 0.7 eV on average, and was usually too wide.", "The remaining notes are on the crystal's structure and ground state.", "In our tests on oxides, the gap in r²SCAN with a U missed measured ones by 0.5 eV on average, and was about as often too wide as too narrow.", "r²SCAN+U can choose the wrong magnetic order, or give one to a crystal that really has none.", "With a U, an order of the d orbitals can distort a crystal far more than it really does."], "caution": "Some of these results are doubtful; see the notes after them.", "values": {"refractive_index_at_long_wavelengths": 1.79, "electronic_permittivity": 3.22, "refractive_index_at_589_nm": 1.64, "refractive_index_at_589_nm_by_polarisation": {"at 50° from b": 1.44, "at 31° from c": 1.71, "at 55° from b": 1.76}, "birefringence_at_long_wavelengths": 0.105, "birefringence_at_589_nm": 0.313, "abbe_number": null, "onset_of_direct_absorption_at_1_per_μm_eV": 1.75, "onset_above_band_gap_eV": 0.0, "onset_of_direct_absorption_at_10_per_μm_eV": 4.47, "direct_absorption_at_589_nm_per_μm": 1.7, "efficiency_of_an_ideal_solar_cell_0.5_μm_thick_by_direct_absorption_percent": 21.9}, "structure": {"cell": {"a": 8.466, "b": 8.482, "c": 8.594, "alpha": 91.69, "beta": 118.26, "gamma": 119.34}, "sites": [["Fe", "1a", 0, 0, 0], ["Fe", "1a", 0.0039, 0.4998, 0.5036], ["Fe", "1a", 0.585, 0.2127, 0.7972], ["Cr", "1a", 0.2854, 0.8624, 0.1448], ["Cr", "1a", 0.2937, 0.3571, 0.649], ["Sb", "1a", 0.5815, 0.7134, 0.2933], ["P", "1a", 0.0885, 0.3968, 0.8988], ["P", "1a", 0.0885, 0.9092, 0.6869], ["P", "1a", 0.5017, 0.3098, 0.4028], ["P", "1a", 0.5043, 0.8045, 0.616], ["P", "1a", 0.7826, 0.1067, 0.1861], ["P", "1a", 0.806, 0.6055, 0.1088], ["O", "1a", 0.1061, 0.7498, 0.6369], ["O", "1a", 0.107, 0.9185, 0.8724], ["O", "1a", 0.1185, 0.2468, 0.9691], ["O", "1a", 0.1284, 0.4163, 0.7414], ["O", "1a", 0.2628, 0.1075, 0.704], ["O", "1a", 0.2721, 0.6, 0.0686], ["O", "1a", 0.3216, 0.6059, 0.5902], ["O", "1a", 0.3267, 0.1188, 0.236], ["O", "1a", 0.4616, 0.3024, 0.5598], ["O", "1a", 0.4723, 0.7872, 0.4176], ["O", "1a", 0.4776, 0.4704, 0.3349], ["O", "1a", 0.483, 0.9663, 0.6505], ["O", "1a", 0.6009, 0.9387, 0.2105], ["O", "1a", 0.6287, 0.4475, 0.9179], ["O", "1a", 0.6505, 0.1552, 0.0307], ["O", "1a", 0.6784, 0.6722, 0.1436], ["O", "1a", 0.7193, 0.84, 0.763], ["O", "1a", 0.7237, 0.3559, 0.4707], ["O", "1a", 0.8689, 0.8743, 0.5258], ["O", "1a", 0.8763, 0.367, 0.8453], ["O", "1a", 0.8914, 0.0333, 0.1409], ["O", "1a", 0.9153, 0.5463, 0.2662], ["O", "1a", 0.9546, 0.2638, 0.3782], ["O", "1a", 0.985, 0.7729, 0.0955]], "relaxed_in": "r²SCAN+U (U = 2.5 eV on Fe and 1 eV on Cr)", "starting_structure": "a calculated one from the Materials Project"}, "ground_state": {"method": "r²SCAN+U", "program": "dft", "energy_above_hull_meV_per_atom": 91, "magnetic_order": "ferrimagnetic"}, "notes_on_the_results": {"notes": ["Every transition is moved up by 1.21 eV, which makes the least direct gap 1.75 eV, as in HSE06. That is also its band gap.", "The transition across r²SCAN+U's least direct gap, at Γ, is weak: its Kane energy 2|p|²/m is 0.02 eV, as a mean over polarisations. No transition at that point up to 3.0 eV higher has a mean Kane energy of 1 eV.", "Some polarisation reaches 1 per μm at 1.75 eV, and at 2.02 eV all of them do, a spread of 0.27 eV. The first polarisation lies at 49° from a and the last at 52° from b, 89° apart.", "Up to 9 eV, the mean ε₂, smoothed by 0.1 eV, has 5 peaks, of which the lowest in energy and the most prominent are 0.77 at 1.8 eV, 0.53 at 3.2 eV, 1.4 at 4.8 eV and 1.5 at 5.9 eV.", "Light of 589 nm lies above the direct gap, so the index there is the real part of a complex one, which we haven't tested and which can change fast with the wavelength. The mean index rises by 0.0078 from 656 to 486 nm, for an Abbe number of 83.1, which doesn't count, since the crystal absorbs at or near those wavelengths.", "Sunlight (AM1.5G) offers 21.2 mA/cm² above the band gap of 1.75 eV, of which a film 500 nm thick on a mirror, with no reflection at its front, absorbs 16.5. With only the radiative loss of a perfect absorber with that gap, a film's efficiency would be 21.9%. That is as uncertain as the absorption near the edge.", "The shift exceeds the gap that it corrects, so the strength of the absorption near the edge is uncertain. Where that absorption is strong, the index is uncertain too, even at long wavelengths. In a magnet one shift for all transitions is crude, and those within an ion's own shell, which colour many such crystals, are missing. If p, d or f levels of Sb form a band edge, spin–orbit coupling mixes them, which can brighten a weak or forbidden transition, though not one that parity forbids, and can shrink the spread between polarisations.", "The remaining notes are on the crystal's structure and ground state.", "The crystal's relaxation began in space group R3 with 36 atoms in the primitive cell, and didn't keep that symmetry."]}, "run_times": {"this_property": ["HSE06 single point with band energies (36 atoms, 3×3×3 k-mesh, bands at 7 k-points, spin-polarised): 3.2 min on 32 vCPUs (Intel Xeon).", "r²SCAN+U single point with independent-particle optics (36 atoms, 120 k-points, 60-point k-mesh for the optics, 260 bands, k·p interpolation between the k-points, spin-polarised): 12 min on 16 vCPUs (Intel Xeon).", "r²SCAN+U single point with independent-particle optics (36 atoms, 120 k-points, 1 k-point for the optics, 70 empty bands, spin-polarised): 11 min on 16 vCPUs (Intel Xeon).", "Together these used 7.8 vCPU-hours."]}}